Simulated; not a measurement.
{"formula": "CaFe2P2", "space_group": "I4/mmm", "property": "electric field gradients and quadrupole couplings", "method": {"name": "r²SCAN", "program": "dft", "known_error": "In our tests on 74 crystals, none a known magnet or with a U, 83 quadrupole couplings lay typically 10% from the measured ones, but small ones can be far off, and in four salts with nearly degenerate d orbitals Fe's Mössbauer splittings were mostly 1.6 to 3 times too large."}, "notes": ["The gradients are for atoms at rest. Vzz is the tensor's principal value of largest size. A coupling is the size of eQVzz/h, for the isotope's tabulated quadrupole moment Q (Stone, IAEA, INDC(NDS)-0833, 2021).", "The gradients are those of the magnetic state, whose order, uneven filling of the orbitals or slight distortion can give a site a gradient or an asymmetry that the structure's symmetry forbids. Where it makes a site's atoms differ, the largest is given. An NQR line leaves out the hyperfine field of that order, which would split it.", "The remaining notes are on the crystal's structure and ground state.", "In square sheets of Fe in tetrahedra, r²SCAN gives moments that are too large, and often a gap. Real crystals with such sheets are mostly metals, with smaller moments or, as in FeSe and LiFeAs, no magnetic order.", "r²SCAN can give a metal moments that are too large, or that the real one lacks, and can choose the wrong order."], "caution": "Some of these results are doubtful; see the notes after them.", "structure": {"cell": {"a": 3.791, "c": 11.154}, "sites": [["Ca", "2a", 0, 0, 0], ["Fe", "4d", 0, 0.5, 0.25], ["P", "4e", 0, 0, 0.3602]], "relaxed_in": "r²SCAN", "starting_structure": "a measured one from the Crystallography Open Database"}, "values": {"sites": {"Ca": {"Vzz_1e21_V_per_m2": -0.8, "asymmetry": 0.18, "Vzz_axis": "along c", "isotope": "43Ca", "quadrupole_coupling_size_MHz": 0.785, "highest_NQR_line_MHz": 0.168}, "Fe": {"Vzz_1e21_V_per_m2": 2.12, "asymmetry": 0.3}, "P": {"Vzz_1e21_V_per_m2": 1.54, "asymmetry": 0.82}}}, "ground_state": {"method": "r²SCAN", "program": "dft", "energy_above_hull_meV_per_atom": 0, "magnetic_order": "antiferromagnetic"}, "notes_on_the_results": {"notes": ["At Fe and P, a coarser mesh of k-points may change the gradient by up to a quarter, or by 0.04 × 10²¹ V/m² where it is small.", "Where the asymmetry is near 1, Vzz's sign and axis say little.", "The remaining notes are on the crystal's structure and ground state.", "Its volume ends 8% larger and its cell's c ends 12% longer than in the measured structure from which it began, which is beyond the usual error.", "In its magnetic order, a distortion strains the crystal by up to 1.3%, which is averaged out in the structure that is given."]}, "run_times": {"this_property": ["r²SCAN single point with electric field gradients, 2 runs (10 atoms, spin-polarised): 30 s (1,152 k-points) and 53 s (2,430 k-points) on 16 vCPUs (AMD EPYC)."]}}